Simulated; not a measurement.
{"formula": "C4HClN2S2", "space_group": "P2_1/c", "property": "Bader charges", "method": {"name": "r²SCAN+rVV10, with Bader's analysis of the density", "program": "our DFT code", "known_error": "In our tests on over 100 crystals, our DFT code's and VASP's mean charges of an element differed by 0.01 e in the median, and by about 0.3 e at most, in perchlorates, where our DFT code's match a calculation with all the electrons."}, "notes": ["Sites are numbered by element in the order of the structure's list, and are given only where an element's atoms differ by 0.05 e or more.", "A Bader charge is not an oxidation state: in a salt it's usually smaller, and in an alloy it also counts how the atoms share the space.", "Our own script averages the atoms' charges, and gives any maximum of the density on a bond between two like atoms of a non-metal or metalloid to those atoms."], "caution": "The crystal's structure or ground state is in some doubt; see the notes after the results.", "structure": {"cell": {"a": 7.537, "b": 11.092, "c": 7.941, "beta": 106.38}, "sites": [["C", "4e", 0.0788, 0.2111, 0.3482], ["C", "4e", 0.1747, 0.0776, 0.9428], ["C", "4e", 0.1992, 0.1999, 0.9561], ["C", "4e", 0.2982, 0.0023, 0.0605], ["H", "4e", 0.062, 0.0382, 0.8414], ["N", "4e", 0.1089, 0.0974, 0.375], ["N", "4e", 0.4041, 0.5552, 0.664], ["S", "4e", 0.2869, 0.0592, 0.5357], ["S", "4e", 0.3816, 0.2333, 0.6121], ["Cl", "4e", 0.1121, 0.7429, 0.8149]], "relaxed_in": "r²SCAN+rVV10", "starting_structure": "a measured one from the Crystallography Open Database"}, "values": {"mean_charges_e": {"C": 0.43, "H": 0.16, "N": -1.34, "S": 0.49, "Cl": -0.17}, "charges_of_unlike_sites_e": {"C1": 0.84, "C2": 0.15, "C3": -0.18, "C4": 0.89, "N1": -1.37, "N2": -1.31, "S1": 0.77, "S2": 0.21}, "mean_basin_volumes_Å3": {"C": 9.2, "H": 5.0, "N": 18.2, "S": 24.0, "Cl": 29.5}}, "ground_state": {"method": "r²SCAN+rVV10", "program": "our DFT code", "energy_above_hull_meV_per_atom": 377, "magnetic_order": "none"}, "notes_on_the_results": {"notes": ["The basins leave out 2% of the cell, where the density is under 0.001 electrons per bohr³.", "The remaining notes are on the crystal's structure and ground state.", "In our tests on crystals of molecules, so narrow a gap in r²SCAN+rVV10 was typically 25 to 40% narrower than HSE06's, which may itself be too narrow."]}, "run_times": {"this_property": ["Our DFT code, r²SCAN+rVV10 single point with Bader charges (40 atoms, 60 k-points): 28 s on 16 vCPUs (AMD EPYC)."]}}